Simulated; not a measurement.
{"series": "Rh(CH2CHCHCH2)* + O* → Rh(CH2CHCCH2)* + OH*, on the clean faces of conductors", "what_changes": "the face", "about": "These values are gathered from the members' own records, and the series may have further members that aren't given here. A pair of members is compared in the methods that have both. The methods disagree on it if two put it in opposite orders, each by more than any stated margin, and it's otherwise too close to tell if one is within that margin. Signs are counted likewise. A percentage is null where the mean size is within the margin. Agreement between methods doesn't show that they're right.", "quantities": [{"quantity": "the reaction's energy, in eV", "methods_and_checks": ["Plane-wave PAW DFT. rev-vdW-DF2 made the structures and vibrations, from starts that learned potentials proposed, and r²SCAN+rVV10, optB88-vdW and RPBE are single points on those structures. optB88-vdW is close kin to rev-vdW-DF2, so their agreement shows little, and RPBE has no dispersion, so it binds large fragments too weakly. A star marks what is adsorbed. Each fragment is alone in its cell on a clean face, where a film that grows is crowded and rough. Energies are electronic, with no zero-point energy unless they say so. Against 9 binding energies of H, O and small molecules on Ru, Rh and Ir, derived from measurements, the mean absolute error was 0.33 eV (29% of the mean size) in rev-vdW-DF2, 0.49 (43%) in r²SCAN+rVV10, 0.33 (29%) in optB88-vdW and 0.29 (25%) in RPBE. In rev-vdW-DF2, all of them were too strong. RPBE's error is mostly that of NH₃ and two alkanes, which it binds too weakly or not at all. In rev-vdW-DF2, 7 differences between them of over 0.2 eV (0.61 on average) were 25% off, and 100% had the right sign. So rev-vdW-DF2 missed our pass mark (0.2 eV and 25%, with differences under 50% off and 85% right in sign). Trends between faces are barely tested. No measured case had a halogen, a precursor or a large ligand, or was on Mo or a compound. In all 26 whole reactions that were checked against tabulated enthalpies (of metal halides, carbonyls and RuO₄), all four methods put the way from the gaseous precursor to the film too far uphill, by a mean 1.6 to 1.9 eV a molecule (47% to 57% of the mean size). Their spread doesn't show this error, and how it's shared among the steps is unknown."], "members": [{"member": "Rh(111)", "rev-vdW-DF2": 0.15, "r²SCAN+rVV10": 0.09, "optB88-vdW": 0.24, "RPBE": 0.53}, {"member": "Rh(211)", "rev-vdW-DF2": 0.03, "r²SCAN+rVV10": -0.05, "optB88-vdW": 0.08, "RPBE": 0.11}], "agreement": {"margin": 0.05, "all methods but RPBE": {"on_each_member's_sign": {"agree": 1, "disagree": 0, "too_close_to_tell": 1}, "on_each_pair's_order": {"agree": 1, "disagree": 0}}, "all methods": {"on_each_member's_sign": {"agree": 1, "disagree": 0, "too_close_to_tell": 1}, "on_each_pair's_order": {"agree": 1, "disagree": 0}}, "r²SCAN+rVV10 against rev-vdW-DF2": {"on_each_member's_sign": {"agree": 1, "disagree": 0, "too_close_to_tell": 1}, "on_each_pair's_order": {"agree": 1, "disagree": 0}, "mean_difference": -0.07, "mean_absolute_difference_as_percent_of_the_mean_size": 77.8, "mean_absolute_difference_in_changes_between_members_as_percent_of_their_mean_size": 16.7}, "optB88-vdW against rev-vdW-DF2": {"on_each_member's_sign": {"agree": 1, "disagree": 0, "too_close_to_tell": 1}, "on_each_pair's_order": {"agree": 1, "disagree": 0}, "mean_difference": 0.07, "mean_absolute_difference_as_percent_of_the_mean_size": 77.8, "mean_absolute_difference_in_changes_between_members_as_percent_of_their_mean_size": 33.3}, "RPBE against rev-vdW-DF2": {"on_each_member's_sign": {"agree": 1, "disagree": 0, "too_close_to_tell": 1}, "on_each_pair's_order": {"agree": 1, "disagree": 0}, "mean_difference": 0.23, "mean_absolute_difference_as_percent_of_the_mean_size": 255.6, "mean_absolute_difference_in_changes_between_members_as_percent_of_their_mean_size": 250.0}}}, {"quantity": "the barrier, as the rise from the reactants to the highest of them, the top and the products, in eV", "methods_and_checks": ["Plane-wave PAW DFT. rev-vdW-DF2 made the structures and vibrations, from starts that learned potentials proposed, and r²SCAN+rVV10, optB88-vdW and RPBE are single points on those structures. optB88-vdW is close kin to rev-vdW-DF2, so their agreement shows little, and RPBE has no dispersion, so it binds large fragments too weakly. A star marks what is adsorbed. Each fragment is alone in its cell on a clean face, where a film that grows is crowded and rough. Energies are electronic, with no zero-point energy unless they say so. Against 15 barriers of small molecules on Ru, Rh, Ir and NiAl, derived from measurements (three are those of functionals that match molecular beams, one of them RPBE), the mean absolute error was 0.41 eV (46% of the mean size) in rev-vdW-DF2, 0.50 (55%) in r²SCAN+rVV10, 0.35 (39%) in optB88-vdW and 0.16 (18%) in RPBE. On average rev-vdW-DF2 put the 7 from the gas 0.56 eV (77%) too low, the 5 splittings on the surface 0.29 eV (31%) too low and the 3 recombinations 0.28 eV (22%) too high. In rev-vdW-DF2, 29 differences between them of over 0.2 eV (0.87 on average) were 58% off, and 86% had the right sign. So rev-vdW-DF2 missed our pass mark (0.2 eV and 25%, with differences under 50% off and 85% right in sign). RPBE met it. Trends between faces are barely tested. No measured case had a halogen, a precursor or a large ligand, or was on Mo or a silicide. In all 26 whole reactions that were checked against tabulated enthalpies (of metal halides, carbonyls and RuO₄), all four methods put the way from the gaseous precursor to the film too far uphill, by a mean 1.6 to 1.9 eV a molecule (47% to 57% of the mean size). Their spread doesn't show this error, and how it's shared among the steps is unknown."], "members": [{"member": "Rh(111)", "rev-vdW-DF2": 1.35, "r²SCAN+rVV10": 1.44, "optB88-vdW": 1.45, "RPBE": 1.57}, {"member": "Rh(211)", "rev-vdW-DF2": 1.64, "r²SCAN+rVV10": 1.69, "optB88-vdW": 1.73, "RPBE": 2.02}], "agreement": {"margin": 0.05, "all methods but RPBE": {"on_each_member's_sign": {"agree": 2, "disagree": 0}, "on_each_pair's_order": {"agree": 1, "disagree": 0}}, "all methods": {"on_each_member's_sign": {"agree": 2, "disagree": 0}, "on_each_pair's_order": {"agree": 1, "disagree": 0}}, "r²SCAN+rVV10 against rev-vdW-DF2": {"on_each_member's_sign": {"agree": 2, "disagree": 0}, "on_each_pair's_order": {"agree": 1, "disagree": 0}, "mean_difference": 0.07, "mean_absolute_difference_as_percent_of_the_mean_size": 4.7, "mean_absolute_difference_in_changes_between_members_as_percent_of_their_mean_size": 13.8}, "optB88-vdW against rev-vdW-DF2": {"on_each_member's_sign": {"agree": 2, "disagree": 0}, "on_each_pair's_order": {"agree": 1, "disagree": 0}, "mean_difference": 0.095, "mean_absolute_difference_as_percent_of_the_mean_size": 6.4, "mean_absolute_difference_in_changes_between_members_as_percent_of_their_mean_size": 3.4}, "RPBE against rev-vdW-DF2": {"on_each_member's_sign": {"agree": 2, "disagree": 0}, "on_each_pair's_order": {"agree": 1, "disagree": 0}, "mean_difference": 0.3, "mean_absolute_difference_as_percent_of_the_mean_size": 20.1, "mean_absolute_difference_in_changes_between_members_as_percent_of_their_mean_size": 55.2}}}]}